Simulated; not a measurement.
{"formula": "C7H10B2O5", "space_group": "P-1", "property": "orbital make-up of the electronic states", "method": {"name": "r²SCAN+rVV10, with Löwdin's projections of the states", "program": "our DFT code", "known_error": "In our tests on 61 crystals, our DFT code and VASP agreed within 0.05 eV on a centre and 1 point on a share nine times in ten, but another choice of orbitals often changes a share by 10 to 60% of itself, and typically moves a centre by 0.1 eV, or by 0.3 for an early metal's d and 0.7 for a metal's p."}, "notes": ["Our DFT code projects the states on free atoms' orbitals, made orthogonal by Löwdin's method, and our own script averages over energy, so counts and shares are approximate.", "A shell's centre is the mean energy of the middle 80% of its filled states, over all its element's atoms, and its marks are the means around their 10% and 90% points. Its count includes its share of the bonds, so a formally empty shell has one too.", "What a shell has below the lowest energy that is counted, as in the 2s bands of N, O and F, is left out, so its count can be short.", "Energies are from the valence-band top, and states are counted down to −12 eV. A shell may have gaps between its marks, so its centre is a mean and needn't be a level. Weight in a distant band can pull a mark far out, and the centre too.", "The shares of the highest filled and the lowest empty state are means over any states that are degenerate with them. Those within 0.3 eV can differ, since a flatter band nearby can outweigh that state.", "The rest of the states lies in shells that aren't named, such as most elements' outer s, or in no orbital, as between the atoms.", "The remaining notes are on the crystal's structure and ground state.", "In a crystal of molecules, the gap in r²SCAN+rVV10 was typically 35 to 45% narrower than by G₀W₀ in our tests."], "structure": {"cell": {"a": 4.961, "b": 7.542, "c": 12.198, "alpha": 77.94, "beta": 80.51, "gamma": 77.41}, "sites": [["C", "2i", 0.0438, 0.0199, 0.2955], ["C", "2i", 0.0696, 0.8726, 0.2392], ["C", "2i", 0.1002, 0.1282, 0.8417], ["C", "2i", 0.163, 0.8255, 0.7332], ["C", "2i", 0.1739, 0.5678, 0.3413], ["C", "2i", 0.3056, 0.9705, 0.8656], ["C", "2i", 0.3365, 0.8197, 0.8127], ["H", "2i", 0.0155, 0.5248, 0.3058], ["H", "2i", 0.0873, 0.6092, 0.4226], ["H", "2i", 0.1885, 0.7101, 0.6897], ["H", "2i", 0.2389, 0.4176, 0.9951], ["H", "2i", 0.3076, 0.1455, 0.5], ["H", "2i", 0.3491, 0.4532, 0.3518], ["H", "2i", 0.3447, 0.633, 0.0932], ["H", "2i", 0.443, 0.9653, 0.9272], ["H", "2i", 0.4661, 0.7891, 0.3581], ["H", "2i", 0.4979, 0.6999, 0.8328], ["B", "2i", 0.0639, 0.2913, 0.9072], ["B", "2i", 0.2296, 0.016, 0.3885], ["O", "2i", 0.175, 0.1582, 0.4459], ["O", "2i", 0.1874, 0.5928, 0.0737], ["O", "2i", 0.2772, 0.718, 0.265], ["O", "2i", 0.2866, 0.3208, 0.9484], ["O", "2i", 0.4481, 0.8715, 0.4118]], "relaxed_in": "r²SCAN+rVV10", "starting_structure": "a measured one from the Crystallography Open Database"}, "values": {"filled_shells": {"C 2p": {"electrons_per_atom": 2.9, "centre_eV": -4.2, "lower_mark_eV": -8.8, "upper_mark_eV": -0.5}, "H 1s": {"electrons_per_atom": 0.6, "centre_eV": -5.78, "lower_mark_eV": -9.5, "upper_mark_eV": -2.4}, "B 2p": {"electrons_per_atom": 1.3, "centre_eV": -4.92, "lower_mark_eV": -8.4, "upper_mark_eV": -2.3}, "O 2p": {"electrons_per_atom": 4.8, "centre_eV": -4.27, "lower_mark_eV": -8.2, "upper_mark_eV": -1.6}}, "shares_within_0.3_eV_of_the_valence_band_top_percent": {"C 2p": 85, "O 2p": 12, "H 1s": 1, "the rest": 2}, "shares_within_0.3_eV_of_the_conduction_band_bottom_percent": {"C 2p": 74, "B 2p": 14, "O 2p": 6, "H 1s": 1, "the rest": 5}, "shares_of_the_highest_filled_state_percent": {"C 2p": 88, "O 2p": 10, "the rest": 1}, "shares_of_the_lowest_empty_state_percent": {"C 2p": 75, "B 2p": 12, "O 2p": 5, "H 1s": 1, "the rest": 6}}, "ground_state": {"method": "r²SCAN+rVV10", "program": "our DFT code", "energy_above_hull_meV_per_atom": 207, "magnetic_order": "none"}, "notes_on_the_results": {"notes": ["The remaining notes are on the crystal's structure and ground state.", "Its volume ends 5% smaller than in the measured structure from which it began. The calculation leaves out thermal and zero-point expansion."]}, "run_times": {"this_property": ["Our DFT code, r²SCAN+rVV10 single point with density of states (48 atoms, 60 k-points, 480-point k-mesh for the density of states): 90 s on 16 vCPUs (AMD EPYC)."]}}